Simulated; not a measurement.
{"formula": "ZnInPS", "space_group": "R3m", "property": "point defect", "of": {"defect": "In vacancy"}, "method": {"name": "HSE06 supercell at one k-point, with the atoms held where r²SCAN left them after a search in PBEsol, and corrected for its size", "program": "VASP 6.6.1, with our DFT code for the band gap and the permittivities, and pydefect 0.10.1 for the correction"}, "notes": ["Charges from +1 to −3 were calculated, in a supercell of 48 atoms whose images lie 10.6 Å apart. There, at one mean-value k-point, away from Γ, VASP relaxed 29 defect structures with PBEsol, and then, with r²SCAN, the best at each charge that the defect held. A relaxation stops, often at its first step in the second functional, once it is predicted to gain under 4 meV more in the first or 8 meV in the second, and that gain is counted. One that runs out of steps may have up to 50 meV left. The size correction (after Kumagai and Oba) uses a static permittivity of 10.3 to 11.5 by axis.", "The remaining notes are on the crystal's structure and ground state.", "The gap in r²SCAN is typically 20 to 30% too narrow, by our tests."], "caution": "Some of these results are doubtful; see the notes after them.", "structure": {"cell": {"a": 4.033, "c": 19.538}, "sites": [["Zn", "3a", 0, 0, 0], ["In", "3a", 0, 0, 0.4977], ["P", "3a", 0, 0, 0.1196], ["S", "3a", 0, 0, 0.6279]], "relaxed_in": "r²SCAN", "starting_structure": "a calculated one from the Alexandria database"}, "values": {"host_band_gap_eV": 1.69, "stable_charges": [1, -1, -3], "further_charges_may_be_stable": true, "transition_levels": [{"charges": "+1/-1", "above_valence_band_eV": 0.98, "below_conduction_band_eV": 0.71}, {"charges": "-1/-3", "above_valence_band_eV": null, "below_conduction_band_eV": null}]}, "ground_state": {"method": "r²SCAN", "program": "our DFT code", "energy_above_hull_meV_per_atom": 67, "magnetic_order": "none"}, "notes_on_the_results": {"notes": ["VASP then ran HSE06 on five of the defect's structures and on the perfect cell, with the atoms held. Those are the states that were stable in r²SCAN or might become so, and the hybrid hasn't tested any other charge. The valence-band top is the perfect cell's highest level, moved by r²SCAN's step from its k-point to the true top, and the gap of 1.7 eV is HSE06's by our DFT code.", "A hybrid can put a charge's structures and spins in another order than r²SCAN does, and tends to favour bonds between anions. So any other one that r²SCAN had relaxed was to be repeated too, if by r²SCAN's differences of energy it would come within 0.2 eV of being stable in HSE06, or within 0.8 eV where it has more such bonds than r²SCAN's choice. None came so near.", "As the Fermi level rises through the gap, the defect's charge goes from +1 to −1, then −3. (+1/−1) lies 0.98 eV above the valence-band top and 0.71 eV below the conduction-band bottom. It takes more than one electron at once (negative U), and there the charge 0 lies 0.25 eV higher.", "At a charge of −3, its 3 nearest P (at first 2.49 Å away) move about 0.45 Å inwards, and its nearest S (at first 2.54 Å away) moves by under 0.05 Å on average. At a charge of −1, one P atom nearby moves 2.2 Å, into the empty site, and then has 2 P at 2.24 Å and 1 Zn at 2.35 Å. At a charge of +1, one P atom nearby moves 2.5 Å, into the empty site, and then has 1 S at 2.21 Å and 2 P at 2.23 Å.", "At a charge of −1 or above, the vacancy's holes can bond the anions around it in many ways. So further starting structures brought those anions together, or moved one towards the empty site. The most promising new structures, if any, were also relaxed in r²SCAN, and count where it finds them clearly lower. A still lower one isn't ruled out. That near the conduction-band bottom, and at so high a charge, (−1/−3) may not lie in the gap at all, given the error of the correction for the cell's size.", "No charge more positive than +1 was calculated, though one was stable low in the gap for most such vacancies that we took further, so a level may be missing. At a charge of −1 and +1 it has in effect become P on In's site beside a vacancy of P. No barrier to that change was calculated, so a plain vacancy may persist, with other levels. Only the nearest neighbours are listed, so longer bonds may be left out.", "Separate calculations, on this crystal or similar ones, suggest that, at a charge of −2 or −3, the vacancy may have a lower structure than this search found, in which an atom of another element has left its own site for the empty one. So the values that this is estimated to change most aren't given, and others may be off by some tenths of an eV. The other values and notes are for the structures that were found, which may persist behind a barrier that wasn't calculated."], "on_the_method": {"known_error": "This sort of defect wasn't checked systematically, but donors' levels deeper than 0.1 eV were 0.3 eV from measured ones on average, and anion vacancies' 0.5 eV."}}, "run_times": {"this_property": ["Our DFT code, r²SCAN single point (4 atoms, 108 k-points): 3 s on 4 vCPUs (AMD EPYC).", "Our DFT code, HSE06 single point (4 atoms, 196 k-points): 11 s on 16 vCPUs (AMD EPYC).", "Our DFT code, r²SCAN single point with band energies (4 atoms, 196 k-points, bands at 4 k-points): 3 s on 4 vCPUs (AMD EPYC).", "Our DFT code, r²SCAN DFPT Γ-point phonons, permittivity and Born charges with their ground state (4 atoms, 256 k-points, 864-point k-mesh for the density and further k-points of its own for the field's response): 21 s on 16 vCPUs (AMD EPYC).", "pydefect, finite-size charge corrections, 33 runs: 1 to 4 s each on 4 vCPUs, summing to 73 s.", "Its runs, timed or not, include those on the perfect crystal, and the semilocal search for the defect's structures."]}}